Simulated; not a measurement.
{"material": "amorphous SiO₂/largely crystalline HfO₂ with an oxide layer of 75% Dy and 25% Na", "family": "dipole layers between amorphous silica and largely crystalline hafnia", "design": {"dopant": "Na", "codopant": "Dy", "share": 75}, "added_cations_1e14_per_cm2": {"Dy": 5.44, "Na": 1.81}, "method": "Learned potentials made this structure. NEP89 quenched the two films, and PET-MAD relaxed them, and then, with every mass set to 25 u, melted the middle of the stack at 5000 K, held it at 3200 K for 4.5 ps, cooled it to 1400 K in 9 ps and then to 100 K, and relaxed it. r²SCAN in our DFT code at 500 eV (PAW, Γ point, dipole correction) then relaxed it for up to 12 steps, towards 0.12 eV/Å. Atoms tagged 0 stayed where the potentials put them, and those tagged 2 moved as one body. The undoped stacks' and crystalline oxides' values were calculated beforehand in our DFT code, with the same PAW files. A threshold shift is the vacuum step of a blank, which is the same stack with a layer of HfO₂, less this stack's. The learned potential is poor for open 4f shells, so it melted Y in place of Dy, and only the DFT relaxation tells the two apart. There Dy is trivalent, with its 4f electrons held in the core, so their levels are left out of the gap.", "check_against_measurements": "This method missed its check: for six elements, differences between mean shifts were 0.32 V off, where 0.25 was allowed and predicting no change gives 0.44. That supports a large change's direction, and not its size. The other quantities are unchecked. Measured with Dy alone, in other stacks: about −0.25 V from a 1 nm cap, of which an unknown share reached the interface (Van Elshocht et al., Journal of Vacuum Science and Technology B 27, 209, 2009). No measured shift was compared for Na.", "limits": "There is no silicon channel, gate metal or fixed charge, and the layer was put at the interface by hand. The potentials have no explicit long-range electrostatics. PET-MAD's energies favour large dipoles more than r²SCAN's do, so it probably exaggerates differences between layers. The slab's free faces can set its gap. The melt's height is fixed by an assumed volume for each oxide, which the added thickness mostly repeats.", "note": "This is one small glass. Its step scatters from glass to glass by 0.6 to 1.2 V, depending on the layer, so only the mean of many is a prediction. A state's shares are as our DFT code divides it among the atoms, and another division would give other shares.", "caution": "Some of these results are doubtful; see the notes after them.", "zero_of_the_shifts": "The blank only adds HfO₂ to HfO₂, which should shift nothing, yet its vacuum step lies 0.26 ± 0.05 V from that of the stack with no layer, for an unknown cause. So the zero of these shifts is unsure by about that much, and those from the blank were mostly more negative than the measured ones.", "threshold_shift_of_all_cells_V": {"mean": -0.84, "standard_error": 0.089, "cells": 127, "mean_from_the_stack_with_no_layer": -0.579}, "r2SCAN": {"vacuum_step_hafnia_less_silica_eV": -1.749, "slab_gap_eV": 3.062, "highest_filled_state_shares": {"O": 0.92, "Si": 0.06, "Hf": 0.0, "Dy": 0.0, "Na": 0.02}, "lowest_empty_state_shares": {"O": 0.4, "Si": 0.0, "Hf": 0.59, "Dy": 0.0, "Na": 0.0}, "threshold_shift_V": 0.122, "largest_force_left_eV_per_angstrom": 0.11, "dopants": {"Dy": {"effective_coordination_number": 4.77, "oxygen_bond_angstrom": 2.224, "share_of_its_oxygens_on_Si": 0.65, "share_of_its_oxygens_on_Hf": 0.48}, "Na": {"effective_coordination_number": 3.8, "oxygen_bond_angstrom": 2.339, "share_of_its_oxygens_on_Si": 1.0, "share_of_its_oxygens_on_Hf": 0.0}}, "Si_O_Si_bridges": 40, "oxygens_on_one_Si": 16, "O_O_bonds": 0}, "structure_from_the_learned_potentials": {"cell_angstrom": [10.5, 10.5, 29.0], "elements": "O O O Si O Si Si Si O O O O O O Si O Si Si O O O O O O Si O Si O O Si Si Si O Si O O O Si Si O O O O O O O O Si O O O Si O Si O O O O O O Si O Si O Si O Si O Si O Si O O O O O O O Hf O O O O O O Hf Hf Hf O Hf O Hf O O Hf O O O O O O O O O O Hf O O Hf O O O O Hf O Hf Hf O O O O Hf O Hf O O Hf O O O Hf Hf O O Hf Hf Hf Hf O Hf Hf O O Hf O O O O O Dy O Na O Dy Na O Dy Dy Dy O Dy O", "tags": "101000111111111001111000110001010101111100111011101011100000001001110000112112112122122211111222121211211222112211112222212112211111212222212221111111111111111111", "positions_angstrom": [[5.359, 7.534, 11.457], [4.009, 0.845, 5.859], [9.487, 8.569, 10.371], [4.506, 9.771, 5.974], [3.148, 3.468, 6.326], [2.521, 4.906, 6.922], [3.737, 4.929, 9.821], [8.984, 2.992, 9.376], [5.291, 7.994, 16.105], [1.931, 1.843, 15.576], [7.32, 1.329, 12.036], [7.492, 8.936, 11.971], [0.465, 5.683, 10.999], [6.568, 3.809, 12.431], [7.896, 1.054, 13.528], [4.399, 2.02, 8.219], [7.486, 9.611, 6.165], [3.878, 1.971, 9.839], [3.601, 3.936, 15.719], [2.94, 0.804, 10.264], [6.932, 4.854, 14.875], [7.993, 0.663, 6.024], [10.472, 0.589, 6.408], [8.596, 8.468, 5.751], [7.63, 3.989, 13.668], [9.114, 4.261, 13.246], [9.773, 7.464, 6.307], [3.448, 8.718, 5.262], [9.188, 4.302, 8.436], [2.965, 2.758, 14.653], [3.411, 1.947, 6.921], [0.661, 2.236, 16.46], [0.634, 7.739, 5.417], [8.541, 7.793, 11.46], [2.069, 1.305, 7.579], [4.236, 1.846, 14.275], [1.596, 7.732, 12.238], [5.898, 9.087, 11.562], [1.606, 6.775, 10.9], [7.532, 3.117, 10.068], [2.666, 6.396, 6.214], [0.243, 10.16, 8.804], [7.646, 6.642, 10.69], [3.197, 3.465, 10.203], [9.46, 7.407, 12.746], [9.349, 5.873, 6.234], [5.847, 9.698, 10.02], [0.487, 7.522, 13.447], [1.45, 7.896, 9.716], [8.902, 1.745, 8.302], [5.236, 2.098, 10.742], [9.834, 4.478, 6.948], [3.04, 6.068, 10.734], [6.615, 2.626, 11.286], [10.072, 2.719, 10.522], [1.863, 9.152, 7.103], [10.144, 7.732, 7.884], [6.03, 9.548, 5.392], [9.42, 3.087, 6.142], [0.948, 4.583, 7.096], [9.185, 1.55, 6.702], [3.348, 5.159, 8.28], [6.033, 6.622, 10.288], [7.209, 9.273, 7.728], [2.166, 7.961, 5.988], [9.441, 0.696, 13.44], [0.084, 8.565, 9.173], [5.341, 5.17, 10.11], [1.078, 0.036, 7.464], [4.611, 9.432, 7.571], [5.838, 8.989, 8.526], [5.655, 7.423, 8.914], [3.621, 2.539, 18.272], [3.011, 4.376, 19.87], [1.606, 4.305, 23.685], [5.23, 0.89, 16.512], [8.291, 7.79, 19.677], [4.045, 0.796, 23.735], [9.756, 0.749, 18.518], [8.278, 4.374, 19.909], [1.642, 2.559, 21.728], [8.262, 0.847, 19.927], [1.605, 0.805, 23.682], [6.858, 7.8, 23.686], [0.961, 2.119, 18.075], [5.483, 4.3, 22.212], [0.235, 4.302, 22.21], [8.151, 6.048, 23.31], [0.498, 4.29, 19.92], [7.198, 2.64, 19.582], [7.527, 2.45, 14.391], [1.859, 6.1, 19.551], [5.732, 7.694, 20.036], [4.048, 4.298, 23.736], [5.483, 0.798, 22.213], [9.296, 0.801, 23.738], [8.449, 5.925, 17.923], [1.644, 9.55, 21.728], [0.561, 8.818, 14.367], [9.299, 4.3, 23.735], [0.507, 9.47, 18.077], [0.505, 7.735, 20.02], [9.614, 2.553, 21.92], [5.832, 6.065, 17.99], [8.889, 7.852, 16.235], [8.149, 9.548, 23.311], [9.619, 9.553, 21.922], [4.366, 2.548, 21.922], [7.208, 9.582, 19.647], [6.124, 3.183, 17.867], [6.893, 6.051, 21.726], [9.617, 6.051, 21.916], [3.058, 7.739, 19.683], [4.483, 4.375, 18.458], [5.81, 9.477, 18.28], [9.709, 4.39, 18.368], [8.148, 2.55, 23.312], [4.368, 9.547, 21.92], [6.894, 9.545, 21.729], [6.858, 4.302, 23.682], [1.607, 7.799, 23.679], [4.505, 0.634, 18.352], [1.644, 6.047, 21.723], [9.662, 7.86, 18.146], [2.04, 3.536, 13.615], [4.368, 6.048, 21.919], [0.232, 0.804, 22.212], [5.77, 0.96, 19.954], [3.024, 0.671, 19.877], [5.715, 4.366, 20.086], [1.891, 9.455, 19.562], [2.102, 2.466, 19.702], [9.299, 7.798, 23.732], [8.535, 9.699, 18.033], [0.235, 7.799, 22.207], [5.486, 7.798, 22.212], [2.899, 6.047, 23.308], [2.898, 2.55, 23.311], [4.048, 7.797, 23.736], [7.121, 6.074, 19.637], [2.899, 9.547, 23.31], [6.891, 2.549, 21.729], [6.855, 0.799, 23.682], [4.566, 7.851, 18.18], [7.245, 10.405, 14.509], [5.007, 9.752, 12.703], [0.234, 3.823, 16.43], [0.515, 0.752, 20.116], [10.018, 1.1, 16.367], [1.787, 5.368, 15.957], [0.56, 6.135, 17.888], [9.724, 0.502, 11.015], [3.229, 5.974, 17.794], [0.415, 3.916, 12.158], [2.932, 9.604, 11.531], [3.304, 9.518, 17.926], [5.689, 2.829, 15.696], [9.446, 9.808, 15.222], [5.148, 9.954, 14.88], [0.884, 6.193, 14.267], [7.076, 6.64, 16.156], [8.801, 2.594, 18.206]]}, "structure_after_r2SCAN": {"cell_angstrom": [10.5, 10.5, 29.0], "elements": "O O O Si O Si Si Si O O O O O O Si O Si Si O O O O O O Si O Si O O Si Si Si O Si O O O Si Si O O O O O O O O Si O O O Si O Si O O O O O O Si O Si O Si O Si O Si O Si O O O O O O O Hf O O O O O O Hf Hf Hf O Hf O Hf O O Hf O O O O O O O O O O Hf O O Hf O O O O Hf O Hf Hf O O O O Hf O Hf O O Hf O O O Hf Hf O O Hf Hf Hf Hf O Hf Hf O O Hf O O O O O Dy O Na O Dy Na O Dy Dy Dy O Dy O", "tags": "101000111111111001111000110001010101111100111011101011100000001001110000112112112122122211111222121211211222112211112222212112211111212222212221111111111111111111", "positions_angstrom": [[5.327, 7.467, 11.435], [4.009, 0.845, 5.859], [9.459, 8.577, 10.335], [4.506, 9.771, 5.974], [3.148, 3.468, 6.326], [2.521, 4.906, 6.922], [3.726, 4.91, 9.817], [8.938, 3.0, 9.364], [4.979, 7.613, 15.806], [1.769, 1.618, 15.381], [7.331, 1.177, 11.854], [7.395, 8.899, 11.929], [0.391, 5.795, 10.903], [6.502, 3.616, 12.324], [7.861, 0.801, 13.344], [4.399, 2.02, 8.219], [7.486, 9.611, 6.165], [3.812, 1.937, 9.808], [3.504, 3.665, 15.823], [2.805, 0.818, 10.194], [6.736, 4.495, 14.748], [7.993, 0.663, 6.024], [10.472, 0.589, 6.408], [8.596, 8.468, 5.751], [7.568, 3.787, 13.535], [8.995, 4.31, 13.158], [9.773, 7.464, 6.307], [3.448, 8.718, 5.262], [9.188, 4.302, 8.436], [2.843, 2.642, 14.631], [3.411, 1.947, 6.921], [0.408, 1.958, 16.168], [0.634, 7.739, 5.417], [8.496, 7.814, 11.408], [2.069, 1.305, 7.579], [4.083, 1.895, 13.984], [1.576, 7.776, 12.181], [5.806, 9.038, 11.504], [1.601, 6.816, 10.837], [7.434, 3.054, 9.948], [2.666, 6.396, 6.214], [0.243, 10.16, 8.804], [7.638, 6.617, 10.671], [3.198, 3.45, 10.208], [9.402, 7.529, 12.734], [9.349, 5.873, 6.234], [5.788, 9.696, 10.0], [0.459, 7.435, 13.341], [1.478, 7.944, 9.671], [8.902, 1.745, 8.302], [5.167, 1.941, 10.706], [9.834, 4.478, 6.948], [3.001, 6.034, 10.737], [6.568, 2.472, 11.162], [9.976, 2.799, 10.572], [1.863, 9.152, 7.103], [10.144, 7.732, 7.884], [6.03, 9.548, 5.392], [9.42, 3.087, 6.142], [0.948, 4.583, 7.096], [9.185, 1.55, 6.702], [3.348, 5.159, 8.28], [6.029, 6.586, 10.26], [7.209, 9.273, 7.728], [2.166, 7.961, 5.988], [9.354, 0.266, 13.235], [0.08, 8.574, 9.158], [5.329, 5.144, 10.089], [1.078, 0.036, 7.464], [4.611, 9.432, 7.571], [5.838, 8.989, 8.526], [5.655, 7.423, 8.914], [3.314, 2.15, 18.043], [2.64, 4.072, 19.431], [1.212, 3.97, 23.338], [4.805, 0.586, 16.203], [7.877, 7.473, 19.342], [3.651, 0.461, 23.388], [9.392, 0.449, 18.176], [7.921, 4.04, 19.586], [1.247, 2.223, 21.382], [7.895, 0.54, 19.579], [1.211, 0.47, 23.335], [6.464, 7.464, 23.339], [0.623, 1.834, 17.792], [5.088, 3.964, 21.865], [-0.16, 3.967, 21.863], [7.757, 5.713, 22.963], [0.124, 3.976, 19.61], [6.829, 2.331, 19.248], [7.645, 2.235, 14.188], [1.496, 5.78, 19.213], [5.329, 7.353, 19.699], [3.654, 3.963, 23.389], [5.088, 0.462, 21.866], [8.901, 0.466, 23.391], [8.091, 5.606, 17.634], [1.249, 9.215, 21.381], [0.624, 8.504, 14.507], [8.904, 3.965, 23.388], [0.13, 9.147, 17.708], [0.104, 7.416, 19.678], [9.22, 2.218, 21.573], [5.469, 5.727, 17.663], [8.573, 7.516, 15.932], [7.755, 9.213, 22.964], [9.225, 9.218, 21.575], [3.972, 2.213, 21.575], [6.834, 9.282, 19.296], [5.814, 2.849, 17.534], [6.498, 5.716, 21.38], [9.223, 5.715, 21.57], [2.669, 7.422, 19.408], [4.101, 4.022, 17.975], [5.456, 9.133, 17.911], [9.361, 4.07, 18.051], [7.754, 2.215, 22.966], [3.973, 9.212, 21.573], [6.5, 9.209, 21.382], [6.463, 3.967, 23.336], [1.213, 7.464, 23.332], [4.117, 0.258, 18.05], [1.249, 5.712, 21.376], [9.291, 7.527, 17.863], [1.878, 3.63, 13.806], [3.974, 5.713, 21.573], [-0.163, 0.468, 21.865], [5.402, 0.591, 19.627], [2.644, 0.306, 19.576], [5.334, 4.013, 19.722], [1.499, 9.128, 19.218], [1.78, 2.143, 19.392], [8.905, 7.463, 23.385], [8.175, 9.39, 17.695], [-0.16, 7.464, 21.86], [5.092, 7.462, 21.866], [2.504, 5.712, 22.961], [2.503, 2.214, 22.964], [3.653, 7.462, 23.389], [6.726, 5.716, 19.309], [2.505, 9.211, 22.963], [6.497, 2.213, 21.383], [6.46, 0.464, 23.336], [4.179, 7.485, 17.894], [7.072, 10.292, 14.387], [4.868, 9.689, 12.608], [-0.049, 3.532, 16.126], [0.129, 0.403, 19.773], [9.775, 0.818, 16.038], [1.492, 5.106, 15.645], [0.194, 5.806, 17.567], [9.744, 0.528, 10.88], [2.862, 5.753, 17.461], [0.344, 4.088, 12.158], [2.794, 9.746, 11.587], [2.924, 9.153, 17.614], [5.674, 2.409, 15.394], [9.301, 9.432, 15.032], [5.036, 9.539, 14.759], [0.726, 5.943, 13.858], [6.762, 6.308, 15.888], [8.442, 2.283, 17.848]]}, "notes_on_the_results": {"known_limit": "Where our DFT code holds a lanthanide's 4f shell in the core, it uses pslibrary's PAW files with an added f projector. That projector was set by agreement with VASP, so a repeat in VASP isn't wholly independent. "}, "run_times": ["melt and quench of 2 cells with the learned potential PET-MAD, 64 runs (162 atoms): 2,286 to 7,151 s each on 4 vCPUs (AMD EPYC, Intel Xeon).", "r²SCAN relaxation in our DFT code, 127 runs (162 atoms): 120 to 1,140 s each on 16 vCPUs (AMD EPYC, Intel Xeon).", "HSE06 single point in our DFT code, 4 runs (162 atoms): 818 to 1,476 s each on 16 vCPUs (Intel Xeon)."]}